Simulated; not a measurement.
{"formula": "LaCo2Ga2B", "space_group": "P4/mmm", "property": "orbital make-up of the electronic states", "method": {"name": "r²SCAN, with Löwdin's projections of the states", "program": "our DFT code", "known_error": "In our tests on 61 crystals, our DFT code and VASP agreed within 0.05 eV on a centre and 1 point on a share nine times in ten, but another choice of orbitals often changes a share by 10 to 60% of itself, and typically moves a centre by 0.1 eV, or by 0.3 for an early metal's d and 0.7 for a metal's p."}, "notes": ["Our DFT code projects the states on free atoms' orbitals, made orthogonal by Löwdin's method, and our own script averages over energy, so counts and shares are approximate.", "A shell's centre is the mean energy of the middle 80% of its filled states, over all its element's atoms, and its marks are the means around their 10% and 90% points. Its count includes its share of the bonds, so a formally empty shell has one too.", "Energies are from the Fermi level, and states are counted down to −12 eV, or −17 for La 5d, Ga 4s, Ga 4p and B 2p. A shell may have gaps between its marks, so its centre is a mean and needn't be a level. Weight in a distant band can pull a mark far out, and the centre too.", "Densities of states are of both spins, and are converged to about 5%, except beside narrow peaks and in dips. Those at the Fermi level are averaged over about 0.1 eV, so beside a steep edge they take in its tail.", "The rest of the states lies in shells that aren't named, such as most elements' outer s, or in no orbital, as between the atoms. Most metals' empty p shells aren't projected on, so their neighbours' counts and shares take in part of that weight.", "The d shell of La is wide enough to take in part of the neighbours' states, so its weight in the filled states and at the Fermi level can be too high.", "The f shell of La is empty in the free atom, so its count is mixed in from other states, and its weight in the filled states and at the Fermi level depends much on the projection.", "The remaining notes are on the crystal's structure and ground state.", "r²SCAN puts the magnetic metals Cr, Fe and Co too low in energy beside many of their compounds, so one that has been made can seem unstable, most of all where that element is among its competing phases.", "r²SCAN can give a metal moments that are too large, or that the real one lacks, and can choose the wrong order."], "values": {"filled_shells": {"La 5d": {"electrons_per_atom": 2.3, "centre_eV": -2.79, "lower_mark_eV": -7.4, "upper_mark_eV": -0.3}, "La 4f": {"electrons_per_atom": 0.2, "centre_eV": -1.81, "lower_mark_eV": -5.3, "upper_mark_eV": -0.3}, "Co 3d": {"electrons_per_atom": 7.8, "centre_eV": -2.11, "lower_mark_eV": -4.1, "upper_mark_eV": -0.7}, "Ga 4s": {"electrons_per_atom": 1.1, "centre_eV": -6.64, "lower_mark_eV": -9.1, "upper_mark_eV": -3.7}, "Ga 4p": {"electrons_per_atom": 2.1, "centre_eV": -3.0, "lower_mark_eV": -8.4, "upper_mark_eV": -0.7}, "B 2p": {"electrons_per_atom": 2.5, "centre_eV": -3.56, "lower_mark_eV": -6.8, "upper_mark_eV": -1.7}}, "states_at_the_fermi_level_per_eV_per_atom": 0.39, "mean_states_per_eV_per_atom_in_ranges_from_the_fermi_level": {"−1.5 to 0 eV": 0.79, "−0.3 to 0 eV": 0.49, "0 to 0.3 eV": 0.34, "0 to 1.5 eV": 0.51}, "shares_at_the_fermi_level_percent": {"Co 3d": 37, "La 5d": 28, "Ga 4p": 22, "B 2p": 5, "La 4f": 2, "Ga 4s": 2, "the rest": 5}, "states_at_the_fermi_level_per_eV_per_atom_of_its_element": {"La 5d": 0.64, "La 4f": 0.046, "Co 3d": 0.43, "Ga 4s": 0.02, "Ga 4p": 0.25, "B 2p": 0.11}}, "structure": {"cell": {"a": 4.009, "c": 5.648}, "sites": [["La", "1a", 0, 0, 0], ["Co", "2e", 0, 0.5, 0.5], ["Ga", "2h", 0.5, 0.5, 0.2493], ["B", "1b", 0, 0, 0.5]], "relaxed_in": "r²SCAN", "starting_structure": "a calculated one from the Alexandria database"}, "ground_state": {"method": "r²SCAN", "program": "our DFT code", "energy_above_hull_meV_per_atom": 81, "magnetic_order": "ferromagnetic"}, "notes_on_the_results": {"notes": ["Within 1.5 eV of the Fermi level the density of states, per eV and atom and averaged over about 0.1 eV, is highest (1.23) at −0.95 eV. Within 1.5 eV of the Fermi level it is lowest (0.28) at +0.70 eV."]}, "run_times": {"this_property": ["Our DFT code, r²SCAN single point with density of states (6 atoms, 567 k-points, 3,072-point k-mesh for the density of states, spin-polarised): 23 s on 16 vCPUs (AMD EPYC)."]}}